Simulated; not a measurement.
{"formula": "Cd4Te3Se", "space_group": "R3m", "property": "phonon spectrum", "method": {"name": "harmonic phonons by finite displacements in r²SCAN+rVV10", "program": "The DFT code for the forces and phonopy 4.13 for the dynamical matrices, with our own scripts for the force constants, their interpolation and the sums", "known_error": "In our tests of r²SCAN on insulators without moments, the highest optical frequency at Γ, without any longitudinal shift, was typically 1.3% from the measured one (91 crystals) and the entropy at 298 K 1.2% (62), with nine in ten within about 6 and 4%, but one soft polar mode was 30% too low. Those tests had phonopy's usual interpolation, and not this one, which hasn't been tested against measurement. It's least sure for the softest sound waves, which it can make too stiff or too soft, and so for the displacements, above all in layers, chains or molecules."}, "notes": ["The force constants are from frozen waves at 4 distinct wavevectors, on a superlattice that is at least 9 Å across. One 10.5 Å across wasn't run, since it might have passed our limits on one calculation's memory, time or number of runs.", "The LO–TO splitting is from Born charges and ε∞ found by perturbation theory with r²SCAN.", "The optical frequencies at Γ are without the shift of the longitudinal modes.", "On a superlattice under 10 Å across the displacements may be off by 5% or more, since it has few of the long waves on which they rest.", "The sums over the modes are given whether or not the crystal survives to each temperature, and leave out anharmonicity and thermal expansion.", "An instability between the calculated wavevectors could be missed, as could a weak one to a uniform strain.", "The Debye temperature is that of a Debye spectrum with the same mean frequency, and can lie far from the usual one, which rests on the sound waves.", "Wavevectors q are in the reciprocal axes of the conventional cell.", "The values leave out spin–orbit coupling.", "The remaining notes are on the crystal's structure and ground state.", "Without spin–orbit coupling, a narrow gap in r²SCAN+rVV10 of a compound of Sb, Te, Hg or Tl can be too wide as well as too narrow.", "With spin–orbit coupling a gap in r²SCAN+rVV10 is usually too narrow, so it needn't be nearer the real one than the gap without."], "values": {"has_imaginary_modes": false, "highest_frequency_cm-1": 192, "optical_frequencies_at_gamma_cm-1": [23, 23, 24, 24, 29, 29, 72, 76, 112, 144, 145, 145, 146, 146, 147, 147, 150, 150, 153, 161, 185], "highest_longitudinal_frequency_at_gamma_cm-1": 192, "frequencies_at_zone_boundary_cm-1": {"q = (0, 0, 3/2)": [15, 15, 15, 15, 25, 25, 29, 29, 38, 41, 98, 103, 145, 145, 146, 146, 148, 148, 150, 150, 152, 159, 168, 192], "q = (0, 1/2, 1)": [26, 28, 30, 31, 33, 42, 48, 49, 105, 107, 112, 131, 137, 144, 146, 149, 150, 151, 152, 155, 156, 156, 161, 177], "q = (1/2, 0, 1/2)": [28, 29, 31, 37, 38, 42, 42, 45, 103, 108, 118, 122, 139, 144, 148, 150, 150, 151, 153, 154, 156, 157, 161, 177]}, "dispersion_cm-1": {"(ζ, 0, 0)": {"ζ = 0": [0, 0, 0, 23, 23, 24, 24, 29, 29, 72, 76, 111, 144, 145, 147, 147, 147, 147, 150, 150, 153, 161, 174, 185], "ζ = 3/8*": [27, 29, 31, 31, 37, 40, 41, 54, 91, 104, 110, 121, 135, 146, 149, 149, 150, 152, 153, 154, 155, 157, 164, 177], "ζ = 3/4*": [20, 22, 26, 29, 31, 38, 49, 55, 76, 79, 95, 110, 141, 146, 148, 148, 149, 149, 152, 152, 155, 160, 168, 179], "ζ = 9/8*": [16, 18, 19, 28, 31, 33, 36, 40, 43, 58, 92, 105, 144, 146, 147, 147, 148, 148, 150, 151, 153, 160, 171, 185], "ζ = 3/2": [26, 28, 30, 31, 33, 42, 48, 49, 105, 107, 112, 131, 137, 144, 146, 149, 150, 151, 152, 155, 156, 156, 161, 177]}, "(ζ, ζ, 0)": {"ζ = 0": [0, 0, 0, 23, 23, 24, 24, 29, 29, 72, 76, 111, 144, 145, 147, 147, 147, 147, 150, 150, 153, 161, 174, 185], "ζ = 1/6*": [24, 31, 31, 40, 42, 42, 47, 55, 71, 90, 94, 114, 136, 146, 149, 150, 151, 152, 153, 154, 155, 157, 166, 178], "ζ = 1/4*": [27, 30, 32, 45, 51, 52, 55, 65, 92, 104, 107, 119, 131, 143, 146, 147, 152, 153, 155, 156, 157, 157, 161, 177], "ζ = 1/3*": [29, 31, 35, 38, 58, 59, 60, 74, 105, 107, 107, 115, 136, 136, 137, 145, 150, 153, 154, 159, 159, 159, 163, 177], "ζ = 1/2": [26, 28, 30, 31, 33, 42, 48, 49, 105, 107, 112, 131, 137, 144, 146, 149, 150, 151, 152, 155, 156, 156, 161, 177]}, "(0, 0, ζ)": {"ζ = 0": [0, 0, 0, 23, 23, 24, 24, 29, 29, 72, 76, 112, 145, 145, 147, 147, 147, 147, 150, 150, 150, 161, 167, 192], "ζ = 3/8*": [4, 4, 10, 22, 22, 24, 24, 29, 29, 66, 82, 111, 145, 145, 146, 146, 147, 147, 150, 150, 150, 161, 168, 192], "ζ = 3/4*": [8, 8, 20, 20, 20, 25, 25, 29, 29, 57, 89, 109, 145, 145, 146, 146, 148, 148, 150, 150, 151, 160, 168, 192], "ζ = 9/8*": [12, 12, 18, 18, 25, 25, 29, 29, 30, 49, 95, 106, 145, 145, 146, 146, 148, 148, 150, 150, 152, 160, 168, 192], "ζ = 3/2": [15, 15, 15, 15, 25, 25, 29, 29, 38, 41, 98, 103, 145, 145, 146, 146, 148, 148, 150, 150, 152, 159, 168, 192]}}, "density_of_states": {"bin_width_cm-1": 10, "percent_of_modes": [0, 1, 8, 11, 8, 5, 1, 1, 2, 3, 6, 3, 1, 4, 15, 22, 4, 4, 1, 0]}, "mean_frequency_cm-1": 106, "mean_frequency_by_element_cm-1": {"Cd": 96, "Te": 109, "Se": 135}, "debye_temperature_of_the_mean_frequency_K": 203, "widest_gap_cm-1": 0, "zero_point_energy_meV_per_atom": 19.7, "vibrational_free_energy_meV_per_atom": {"50 K": 17, "100 K": 9, "200 K": -22, "298 K": -65, "600 K": -242, "1000 K": -535}, "vibrational_entropy_J_per_K_mol_atoms": {"50 K": 10.4, "100 K": 21.9, "200 K": 37.2, "298 K": 46.8, "600 K": 63.9, "1000 K": 76.6}, "isochoric_heat_capacity_J_per_K_mol_atoms": {"50 K": 12.7, "100 K": 20.0, "200 K": 23.5, "298 K": 24.3, "600 K": 24.8, "1000 K": 24.9}, "isochoric_specific_heat_at_298_K_J_per_g_K": 0.213, "mean_on_site_force_constant_N_per_m": {"Cd": 80, "Te": 109, "Se": 96}, "rms_displacement_along_one_axis_at_298_K_Å": {"Cd": 0.163, "Te": 0.146, "Se": 0.135}, "rms_displacement_along_one_axis_at_0_K_Å": {"Cd": 0.049, "Te": 0.044, "Se": 0.047}, "rms_displacement_by_axis_at_298_K_Å": {"Cd": {"c": 0.167, "perpendicular to c": 0.162}, "Te": {"c": 0.146, "perpendicular to c": 0.146}, "Se": {"c": 0.145, "perpendicular to c": 0.129}}}, "structure": {"cell": {"a": 4.536, "c": 44.43}, "sites": [["Cd", "3a", 0, 0, 0], ["Cd", "3a", 0, 0, 0.2473], ["Cd", "3a", 0, 0, 0.4948], ["Cd", "3a", 0, 0, 0.7424], ["Te", "3a", 0, 0, 0.184], ["Te", "3a", 0, 0, 0.4315], ["Te", "3a", 0, 0, 0.9364], ["Se", "3a", 0, 0, 0.6829]], "relaxed_in": "r²SCAN+rVV10", "starting_structure": "a calculated one from the Alexandria database"}, "ground_state": {"method": "r²SCAN+rVV10", "program": "dft", "energy_above_hull_meV_per_atom": 14, "magnetic_order": "none"}, "notes_on_the_results": {"notes": ["For the interpolation, each force constant, apart from the dipoles' part, which is summed by Ewald's method, is shared among its pair's periodic images, with weights that fall as the seventh power of their distance, and the shares are then adjusted to meet Born and Huang's conditions of rotational invariance and zero stress. That leaves the modes at the superlattice's own wavevectors as they were calculated.", "The zone's boundary is listed only where a wave doubles the cell. The softest mode there has 50% of its kinetic energy on Cd and 43% on Te, and moves the atoms mostly perpendicular to c.", "The spectrum has no gap wider than 6 cm⁻¹.", "The dispersion's lines are in the reciprocal axes of the conventional cell, and run from Γ up to the wave that doubles the primitive cell. A point with * is interpolated, which is least sure for the lowest branches, and can make a real mode imaginary, or an imaginary one real. At ζ = 0 the longitudinal modes have their shift for that direction. On a superlattice under 10 Å across, a low mode with * can be off by half or more, as one was in our test of HfVGe.", "The remaining notes are on the crystal's structure and ground state.", "Another structure of this formula, one from the Materials Project in space group Pmm2, lies 6 meV per atom below the crystal."]}, "run_times": {"this_property": ["r²SCAN+rVV10 single point (8 atoms, 392 k-points): 30 s on 4 vCPUs (AMD EPYC).", "r²SCAN+rVV10 single point, 56 runs: from 33 s (8 atoms, 392 k-points) to 90 s (16 atoms, 196 k-points) on 16 vCPUs (AMD EPYC), summing to 59 min.", "r²SCAN DFPT permittivity and Born charges with their ground state (8 atoms, 128 k-points, 432-point k-mesh for the density and further k-points of its own for the field's response): 1.9 min on 16 vCPUs (AMD EPYC).", "phonopy, phonon spectrum and thermal properties from given force constants (8 atoms): 3 s on 4 vCPUs (AMD EPYC).", "phonopy, phonon spectrum and thermal properties from given force constants (8 atoms): 9 s on 1 vCPU (Intel Xeon).", "phonopy, phonon density of states from given force constants (8 atoms): 3 s on 1 vCPU (Intel Xeon).", "phonopy, phonon dispersion from given force constants (8 atoms): 1 s on 1 vCPU (Intel Xeon).", "Together these used 16 vCPU-hours."]}}